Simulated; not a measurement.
{"formula": "MoRu3P2", "space_group": "Pmc2_1", "property": "relaxed structure and formation energy", "method": {"name": "r²SCAN", "program": "dft", "known_error": "On compounds other than oxides and halides in our tests, it missed measured formation enthalpies by 0.06 eV per atom and volumes by 1.6% on average. Its competing phases and elements may have used any of our builds. Put on one zero, their energies agreed within 0.13 meV per atom in nine of ten, but about one magnetic run in fifty ended in another state."}, "notes": ["A learned potential took the relaxation's first steps, and DFT finished it. No distortion of lower symmetry was looked for, except any that an order of spins or orbitals brings, so the crystal may be unstable against one.", "The hull is built from a list of measured and predicted phases of these elements, in the same method. Most of those were relaxed by a learned potential and then loosely by DFT, which in a few left the potential's cell as it was.", "In our tests the cohesive energies of 22 transition metals missed by 0.4 eV per atom on average, and a compound carries its elements' errors in proportion.", "The states at the Fermi level are averaged over about 0.1 eV.", "A label such as Ru1 counts that element's sites, in the structure's order.", "The formation energy is relative to bcc Mo, hcp Ru and black P (measured enthalpies usually start from red P or else from white P, which lies higher).", "Our list of phases has no other structure of this formula, so none was compared."], "values": {"formation_energy_eV_per_atom": -0.546, "energy_above_hull_meV_per_atom": 0, "cohesive_energy_eV_per_atom": 5.76, "band_gap_eV": 0.0, "states_at_fermi_level_per_eV_per_atom": 0.34, "unenhanced_sommerfeld_coefficient_mJ_per_K2_per_mol_of_atoms": 0.8, "density_g_per_cm3": 9.61, "volume_Å3_per_atom": 13.28, "magnetic_order": "none", "dimensions_of_bonding": 3, "is_polar": true, "nearest_neighbours_Å": {"Ru–P": 2.25, "Mo–P": 2.33}, "neighbours": {"Mo": "5 P (1 at 2.33, 2 at 2.61 and 2 at 2.80 Å), 8 Ru at 2.80 to 2.93 Å and 2 Mo at 3.23 Å [1 more P at 3.46 Å]", "Ru1": "4 P (1 at 2.25, 1 at 2.33 and 2 at 2.40 Å), 6 Ru (2 at 2.77, 2 at 2.82 and 2 at 2.87 Å) and 2 Mo at 2.80 and 2.90 Å [RuP₄ tetrahedron, angles 102 to 116°]", "Ru2": "4 P (1 at 2.28, 1 at 2.31 and 2 at 2.38 Å), 4 Ru (2 at 2.77, 1 at 2.79 and 1 at 2.90 Å) and 4 Mo (2 at 2.85 and 2 at 2.87 Å) [RuP₄ tetrahedron, angles 101 to 114°]", "Ru3": "5 P (1 at 2.29, 2 at 2.61 and 2 at 2.82 Å), 6 Ru at 2.79 to 2.90 Å and 2 Mo at 2.93 Å", "P1": "8 Ru at 2.25 to 2.82 Å and 1 Mo at 2.33 Å", "P2": "5 Ru at 2.28 to 2.40 Å and 4 Mo (2 at 2.61 and 2 at 2.80 Å)"}, "lowest_mixture_of_other_formulas": [{"formula": "MoRuP", "space_group": "Pnma", "share_of_atoms": 0.5, "formation_energy_eV_per_atom": -0.562, "structure_is_from": "the Materials Project"}, {"formula": "Ru3P2", "space_group": "P-3m1", "share_of_atoms": 0.417, "formation_energy_eV_per_atom": -0.557, "structure_is_from": "Alexandria"}, {"formula": "Ru", "share_of_atoms": 0.083}], "energy_above_that_mixture_meV_per_atom": -33}, "structure": {"cell": {"a": 3.893, "b": 6.818, "c": 6.002}, "sites": [["Mo", "2a", 0, 0.0879, 0], ["Ru", "2a", 0, 0.3243, 0.3815], ["Ru", "2b", 0.5, 0.1804, 0.665], ["Ru", "2b", 0.5, 0.4055, 0.0533], ["P", "2a", 0, 0.3614, 0.7671], ["P", "2b", 0.5, 0.137, 0.2838]], "relaxed_in": "r²SCAN", "before_relaxation": {"source": "a calculated one from the Alexandria database", "space_group": "Pmc2_1", "cell": {"a": 3.917, "b": 6.87, "c": 6.044}, "sites": [["Mo", "2a", 0, 0.0881, 0], ["Ru", "2a", 0, 0.3236, 0.3815], ["Ru", "2b", 0.5, 0.1793, 0.6653], ["Ru", "2b", 0.5, 0.406, 0.0532], ["P", "2a", 0, 0.3621, 0.7666], ["P", "2b", 0.5, 0.1373, 0.2841]]}}, "notes_on_the_results": {"notes": ["Through its 5 P, Mo shares edges with 4 Mo and 8 Ru, and corners with 4 Mo (Mo–P–Mo 139°) and 12 Ru. Through its 4 P, Ru1 shares edges with 2 Mo and 6 Ru, and corners with 6 Mo and 10 Ru (Ru–P–Ru 108 to 132°). Through its 4 P, Ru2 shares edges with 4 Mo and 4 Ru, and corners with 2 Mo and 14 Ru (Ru–P–Ru 109 to 147°). Through its 5 P, Ru3 shares edges with 2 Mo and 10 Ru, and corners with 4 Mo and 12 Ru (Ru–P–Ru 120 to 147°).", "The relaxed crystal is itself among the listed phases, one from Alexandria.", "No lower state came from starting with parallel or opposed spins."]}, "run_times": {"relaxation_and_ground_state": ["The learned potential PET-MAD, first guess at the structure, which DFT may not use (12 atoms): 10 s on 4 vCPUs (Intel Xeon).", "r²SCAN single point, 9 runs (12 atoms): from 11 s (224 k-points, light settings) to 33 s (210 k-points, spin-polarised, light settings) on 4 vCPUs (AMD EPYC), summing to 2.9 min.", "r²SCAN single point, 5 runs (spin-polarised, light settings): from 15 s (12 atoms, 210 k-points) to 28 s (24 atoms, 112 k-points) on 16 vCPUs (AMD EPYC), summing to 1.9 min.", "r²SCAN relaxation (12 atoms, 224 k-points, 6 steps): 14 s on 16 vCPUs (AMD EPYC).", "r²SCAN single point with band energies (12 atoms, 280 k-points, bands at 246 k-points): 19 s on 16 vCPUs (AMD EPYC).", "Together these used 52 vCPU-minutes."]}}